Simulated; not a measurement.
{"formula": "Ba5Ta4O15", "space_group": "P-3m1", "property": "point defect", "of": {"defect": "La on Ba's site", "site": ["Ba", "2d", "1/3", "2/3", 0.2114]}, "method": {"name": "HSE06 supercell at one k-point, with the atoms held where r²SCAN left them after a search in PBEsol, and corrected for its size", "program": "VASP 6.6.1, with our DFT code for the band gap and the permittivities, and pydefect 0.10.1 for the correction", "known_error": "Twenty donors' levels were 0.13 eV from measured ones on average, but the eight deeper than 0.1 eV were 0.3 off and the worst 1.2."}, "notes": ["Only the nearest neighbours are listed, so longer bonds may be left out.", "In such a compound of Ta, HSE06's gap may be too wide as well as too narrow, and the levels' depths err with it.", "The remaining notes are on the crystal's structure and ground state.", "In a wide-gap oxide of Ti, V, Nb, Ta, Mo or W, the gap in r²SCAN is typically 0 to 15% below the measured edge of absorption, by our tests.", "With spin–orbit coupling a gap in r²SCAN is usually too narrow, so it needn't be nearer the real one than the gap without."], "caution": "Some of these results are doubtful; see the notes after them.", "values": {"host_band_gap_eV": 4.53, "stable_charges": [1, 0], "transition_levels": [{"charges": "+1/0", "above_valence_band_eV": null, "below_conduction_band_eV": null}]}, "structure": {"cell": {"a": 5.8, "c": 11.85}, "sites": [["Ba", "1a", 0, 0, 0], ["Ba", "2d", "1/3", "2/3", 0.2114], ["Ba", "2d", "1/3", "2/3", 0.5681], ["Ta", "2c", 0, 0, 0.3137], ["Ta", "2d", "1/3", "2/3", 0.8962], ["O", "3e", 0.5, 0, 0], ["O", "6i", 0.1633, 0.8367, 0.3859], ["O", "6i", 0.1689, 0.8311, 0.8093]], "relaxed_in": "r²SCAN", "starting_structure": "a measured one from the Crystallography Open Database"}, "ground_state": {"method": "r²SCAN", "program": "our DFT code", "energy_above_hull_meV_per_atom": 0, "magnetic_order": "none"}, "notes_on_the_results": {"notes": ["Charges from +1 to −1 were calculated, in a supercell of 72 atoms whose images lie 10.0 Å apart. There, at one mean-value k-point, away from Γ, VASP relaxed ten defect structures with PBEsol, and then, with r²SCAN, the best at each charge that the defect held. A relaxation stops, often at its first step in the second functional, once it is predicted to gain under 4 meV more in the first or 8 meV in the second, and that gain is counted. One that runs out of steps may have up to 50 meV left. The size correction (after Kumagai and Oba) uses a static permittivity of 19 to 49 by axis. Of three sites it is on the one that is lowest at a charge of +1, by 0.40 and 0.53 eV in PBEsol. Its other charges were started only there, and on another site its levels may differ.", "VASP then ran HSE06 on two of the defect's structures and on the perfect cell, with the atoms held. Those are the states that were stable in r²SCAN or might become so, and the hybrid hasn't tested any other charge. The valence-band top is the perfect cell's highest level, moved by r²SCAN's step from its k-point to the true top, and the gap of 4.5 eV is HSE06's by our DFT code. These values leave out spin–orbit coupling, which narrows the ground state's gap by 0.11 eV.", "A carrier is widely spread in the hybrid. In so small a cell its exchange with itself and the size correction then make its level too deep, so that isn't settled.", "As the Fermi level rises through the gap, the defect's charge goes from +1 to 0. (+1/0) isn't settled, and came out 4.35 eV above the valence-band top and 0.18 eV below the conduction-band bottom. No negative state was found to be stable in the gap.", "Counting from the valence-band top, the study from r²SCAN's energies, in the same gap, has (+1/0) not settled.", "At a charge of +1, it has 12 O at 2.38 to 3.16 Å, where Ba had 12 O at 2.68 to 3.01 Å. At a charge of 0, with one unpaired electron and 74% of the atoms' spin on six Ta, it has 12 O at 2.39 to 3.17 Å, where Ba had 12 O at 2.68 to 3.01 Å.", "At a charge of 0 a carrier has a wide orbital, which in so small a cell gains up to 0.13 eV too much by exchange with itself, so it may be bound that much less. At a charge of 0 the structure wasn't relaxed in the hybrid, and may spread the electron too far in so polar a crystal, so its level may be deeper.", "Where La has a partly filled d or f shell, its levels are less sure, since its structures and spins are r²SCAN's, and a hybrid too can misplace such a shell. At a charge of −1 the extra electrons spread widely from each of the search's usual starting structures that settled in PBEsol, whose conduction band lies too low. So four distorted starting structures were relaxed again at a k-point where that band lies 0.18 eV higher. None gave a settled structure with those electrons localised in the gap. A DX centre isn't ruled out."]}, "run_times": {"this_property": ["Our DFT code, HSE06 single point with band energies (24 atoms, 36 k-points, bands at 1 k-point): 71 s on 16 vCPUs (AMD EPYC).", "Our DFT code, r²SCAN single point with band energies (24 atoms, 75 k-points, bands at 4 k-points): 15 s on 4 vCPUs (AMD EPYC).", "Our DFT code, r²SCAN DFPT Γ-point phonons, permittivity and Born charges with their ground state (24 atoms, 36 k-points, further k-points of its own for the field's response): 56 s on 16 vCPUs (AMD EPYC).", "pydefect, finite-size charge corrections, 18 runs: 1 to 4 s each on 4 vCPUs (AMD EPYC), summing to 43 s.", "Its runs, timed or not, include those on the perfect crystal, and the semilocal search for the defect's structures."]}}